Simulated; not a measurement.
{"formula": "Cs2PtPo2", "space_group": "Immm", "property": "orbital make-up of the electronic states", "method": {"name": "r²SCAN+rVV10, with Löwdin's projections of the states", "program": "our DFT code", "known_error": "In our tests on 61 crystals, our DFT code and VASP agreed within 0.05 eV on a centre and 1 point on a share nine times in ten, but another choice of orbitals often changes a share by 10 to 60% of itself, and typically moves a centre by 0.1 eV, or by 0.3 for an early metal's d and 0.7 for a metal's p."}, "notes": ["Our DFT code projects the states on free atoms' orbitals, made orthogonal by Löwdin's method, and our own script averages over energy, so counts and shares are approximate.", "A shell's centre is the mean energy of the middle 80% of its filled states, over all its element's atoms, and its marks are the means around their 10% and 90% points. Its count includes its share of the bonds, so a formally empty shell has one too.", "Energies are from the valence-band top, and states are counted down to −12 eV, or −17 for Cs 5p and Po 6p. A shell may have gaps between its marks, so its centre is a mean and needn't be a level. Weight in a distant band can pull a mark far out, and the centre too.", "The shares of the highest filled and the lowest empty state are means over any states that are degenerate with them. Those within 0.3 eV can differ, since a flatter band nearby can outweigh that state.", "The rest of the states lies in shells that aren't named, such as most elements' outer s, or in no orbital, as between the atoms. Most metals' empty p shells aren't projected on, so their neighbours' counts and shares take in part of that weight.", "The empty d shell of Cs isn't projected on, so the other atoms' shares take in part of that weight.", "These states are calculated without spin–orbit coupling, which would split Cs 5p, Po 6p and Pt 5d.", "The remaining notes are on the crystal's structure and ground state.", "Nearly all the compounds of Po from which the hull is built are copies of like elements' compounds, so a missing competing phase is likelier than usual.", "Without spin–orbit coupling, the gap in r²SCAN+rVV10 of a compound of Pb, Bi or Po can be far wider than the real one, as it is in PbTe and Bi₂Te₃.", "With spin–orbit coupling a gap in r²SCAN+rVV10 is usually too narrow, so it needn't be nearer the real one than the gap without."], "structure": {"cell": {"a": 4.123, "b": 8.446, "c": 11.445}, "sites": [["Cs", "4i", 0, 0, 0.294], ["Pt", "2b", 0, 0.5, 0.5], ["Po", "4g", 0, 0.2146, 0]], "relaxed_in": "r²SCAN+rVV10", "starting_structure": "a calculated one, made by putting other elements into a structure from the Materials Project or the Crystallography Open Database, with its cell estimated from like compounds, by learned potentials and a fit to DFT's volumes"}, "values": {"filled_shells": {"Cs 5p": {"electrons_per_atom": 6.0, "centre_eV": -9.32, "lower_mark_eV": -9.7, "upper_mark_eV": -9.1}, "Pt 5d": {"electrons_per_atom": 9.1, "centre_eV": -2.32, "lower_mark_eV": -3.9, "upper_mark_eV": -0.9}, "Po 6p": {"electrons_per_atom": 4.7, "centre_eV": -2.11, "lower_mark_eV": -4.4, "upper_mark_eV": -0.5}}, "shares_within_0.3_eV_of_the_valence_band_top_percent": {"Po 6p": 59, "Pt 5d": 34, "the rest": 7}, "shares_within_0.3_eV_of_the_conduction_band_bottom_percent": {"Po 6p": 47, "Pt 5d": 30, "the rest": 23}, "shares_of_the_highest_filled_state_percent": {"Po 6p": 62, "Pt 5d": 34, "the rest": 4}, "shares_of_the_lowest_empty_state_percent": {"Po 6p": 42, "Pt 5d": 32, "the rest": 26}}, "ground_state": {"method": "r²SCAN+rVV10", "program": "our DFT code", "energy_above_hull_meV_per_atom": 0, "magnetic_order": "none"}, "notes_on_the_results": {"notes": ["The highest energy at which Cs 5p holds most of the states is −8.96 eV, and the next band begins 3.85 eV above that."]}, "run_times": {"this_property": ["Our DFT code, r²SCAN+rVV10 single point with density of states (5 atoms, 8×8×8 k-mesh, 15×15×15 k-mesh for the density of states): 59 s on 16 vCPUs (Intel Xeon)."]}}